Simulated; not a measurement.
{"formula": "ErRh3Si2", "space_group": "P6/mmm", "property": "electric field gradients and quadrupole couplings", "method": {"name": "r²SCAN", "program": "our DFT code", "known_error": "In our tests on 74 crystals, 83 quadrupole couplings of various elements lay typically 10% from the measured ones, and within 25% four times in five, though small ones can be far off."}, "notes": ["The gradients are for atoms at rest. Vzz is the tensor's principal value of largest size.", "In our tests on five metals of lanthanides with 4f in the core, each relaxed in both codes, our DFT code's and VASP's gradients at atoms other than the lanthanide and Pt differed by up to a quarter, and small ones and their asymmetries by more.", "The remaining notes are on the crystal's structure and ground state.", "A real form can lie above another if it is made at high pressure or temperature. DFT can also misrank two forms, as r²SCAN puts rutile above anatase, and hcp Co above bcc.", "Er is calculated as trivalent, with its 4f electrons held in the core, so their moment and levels are left out. Its PAW file is pslibrary's, regenerated with an added f projector that was set by agreement with VASP."], "caution": "Some of these results are doubtful; see the notes after them.", "values": {"sites": {"Er": {"Vzz_1e21_V_per_m2": null}, "Rh": {"Vzz_1e21_V_per_m2": 5.15, "asymmetry": 0.02, "Vzz_axis": "along c"}, "Si": {"Vzz_1e21_V_per_m2": -4.18, "asymmetry": 0.0}}}, "structure": {"cell": {"a": 5.468, "c": 3.638}, "sites": [["Er", "1a", 0, 0, 0], ["Rh", "3g", 0.5, 0, 0.5], ["Si", "2c", "1/3", "2/3", 0]], "relaxed_in": "r²SCAN", "starting_structure": "a calculated one from the Materials Project"}, "ground_state": {"method": "r²SCAN", "program": "our DFT code", "energy_above_hull_meV_per_atom": 55, "magnetic_order_without_4f_moments": "none"}, "notes_on_the_results": {"notes": ["In 10²¹ V/m², Vzz comes out as +4.79 (asymmetry 0.00) at Er. That isn't given as a value, since the 4f electrons are frozen as a round shell, which leaves out their own gradient.", "At Rh, a coarser mesh of k-points changes the gradient by 9%.", "By Löwdin's projections, Rh's d orbitals hold 8.39 electrons, and dxy + dx²−y² − (dxz + dyz)/2 − dz² is −0.03, with z along the axis of Vzz. These counts move charge from anions to cations, so they compare only between sites with like neighbours, and to about 0.03 electron. A positive imbalance makes Vzz more positive, but uneven p orbitals, which aren't counted, often outweigh it.", "At Si, a coarser mesh of k-points may change the gradient by up to a quarter, or by 0.04 × 10²¹ V/m² where it is small.", "The remaining notes are on the crystal's structure and ground state.", "The crystal lies 55 meV per atom above another structure of this formula, one from the Materials Project in space group Imma."]}, "run_times": {"this_property": ["Our DFT code, r²SCAN single point with electric field gradients, 2 runs (6 atoms): 19 s (2,592 k-points) and 28 s (4,950 k-points) on 4 vCPUs (AMD EPYC).", "Our DFT code, r²SCAN single point (6 atoms, 1,134 k-points): 13 s on 4 vCPUs (AMD EPYC).", "Together these used 4.0 vCPU-minutes."]}}